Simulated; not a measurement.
{"formula": "HgSn2Bi2", "space_group": "P4/mbm", "property": "orbital make-up of the electronic states", "method": {"name": "r²SCAN+rVV10, with Löwdin's projections of the states", "program": "our DFT code", "known_error": "In our tests on 61 crystals, our DFT code and VASP agreed within 0.05 eV on a centre and 1 point on a share nine times in ten, but another choice of orbitals often changes a share by 10 to 60% of itself, and typically moves a centre by 0.1 eV, or by 0.3 for an early metal's d and 0.7 for a metal's p."}, "notes": ["Our DFT code projects the states on free atoms' orbitals, made orthogonal by Löwdin's method, and our own script averages over energy, so counts and shares are approximate.", "A shell's centre is the mean energy of the middle 80% of its filled states, over all its element's atoms, and its marks are the means around their 10% and 90% points. Its count includes its share of the bonds, so a formally empty shell has one too.", "Energies are from the Fermi level, and states are counted down to −17 eV. A shell may have gaps between its marks, so its centre is a mean and needn't be a level. Weight in a distant band can pull a mark far out, and the centre too.", "Densities of states are of both spins, and are converged to about 5%, except beside narrow peaks and in dips. Those at the Fermi level are averaged over about 0.1 eV, so beside a steep edge they take in its tail.", "The rest of the states lies in shells that aren't named, such as most elements' outer s, or in no orbital, as between the atoms. Most metals' empty p shells aren't projected on, so their neighbours' counts and shares take in part of that weight.", "These states are calculated without spin–orbit coupling, which would split Bi 6p, Hg 5d and Sn 5p."], "structure": {"cell": {"a": 8.715, "c": 3.931}, "sites": [["Hg", "2a", 0, 0, 0], ["Sn", "4g", 0.1436, 0.6436, 0], ["Bi", "4h", 0.3533, 0.8533, 0.5]], "relaxed_in": "r²SCAN+rVV10", "starting_structure": "a calculated one from the Alexandria database"}, "values": {"filled_shells": {"Hg 5d": {"electrons_per_atom": 10.0, "centre_eV": -6.64, "lower_mark_eV": -6.9, "upper_mark_eV": -6.4}, "Sn 5s": {"electrons_per_atom": 1.7, "centre_eV": -6.62, "lower_mark_eV": -9.6, "upper_mark_eV": -2.0}, "Sn 5p": {"electrons_per_atom": 2.4, "centre_eV": -3.18, "lower_mark_eV": null, "upper_mark_eV": -0.7}, "Bi 6s": {"electrons_per_atom": 1.8, "centre_eV": -10.75, "lower_mark_eV": -12.4, "upper_mark_eV": -5.3}, "Bi 6p": {"electrons_per_atom": 3.1, "centre_eV": -2.75, "lower_mark_eV": -7.4, "upper_mark_eV": -0.5}}, "states_at_the_fermi_level_per_eV_per_atom": 0.44, "mean_states_per_eV_per_atom_in_ranges_from_the_fermi_level": {"−1.5 to 0 eV": 0.55, "−0.3 to 0 eV": 0.53, "0 to 0.3 eV": 0.39, "0 to 1.5 eV": 0.47}, "shares_at_the_fermi_level_percent": {"Bi 6p": 50, "Sn 5p": 30, "Sn 5s": 8, "Bi 6s": 3, "the rest": 9}, "states_at_the_fermi_level_per_eV_per_atom_of_its_element": {"Hg 5d": 0.009, "Sn 5s": 0.087, "Sn 5p": 0.33, "Bi 6s": 0.031, "Bi 6p": 0.55}}, "ground_state": {"method": "r²SCAN+rVV10", "program": "our DFT code", "energy_above_hull_meV_per_atom": 153, "magnetic_order": "none"}, "notes_on_the_results": {"notes": ["Part of Sn 5p lies far down, among the s bands, which pull its lower mark down to −9.8 eV, so that isn't given as a value.", "Within 1.5 eV of the Fermi level the density of states, per eV and atom and averaged over about 0.1 eV, is highest (0.69) at −1.40 eV. Within 1.5 eV of the Fermi level it is lowest (0.36) at +0.50 eV."]}, "run_times": {"this_property": ["Our DFT code, r²SCAN+rVV10 single point with density of states (10 atoms, 144 k-points, 1,088-point k-mesh for the density of states): 24 s on 16 vCPUs (AMD EPYC)."]}}